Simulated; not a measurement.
{"formula": "NaCe5Te8", "space_group": "I-4", "property": "Bader charges", "method": {"name": "r²SCAN+rVV10, with Bader's analysis of the density", "program": "our DFT code", "known_error": "In our tests on over 100 crystals, our DFT code's and VASP's mean charges of an element differed by 0.01 e in the median, and by about 0.3 e at most, in perchlorates, where our DFT code's match a calculation with all the electrons."}, "notes": ["A Bader charge is not an oxidation state: in a salt it's usually smaller, and in an alloy it also counts how the atoms share the space.", "Our own script averages the atoms' charges, and gives any maximum of the density on a bond between two like atoms of a non-metal or metalloid to those atoms.", "The values leave out spin–orbit coupling.", "The remaining notes are on the crystal's structure and ground state.", "r²SCAN leaves the 4f electron of trivalent Ce at the Fermi level, which can make an insulator a metal. A partly filled 4f shell has several states in r²SCAN, and a calculation can end in one that is up to 0.1 eV per atom above the lowest.", "r²SCAN+rVV10 can choose the wrong magnetic order, or give one to a crystal that really has none."], "caution": "The crystal's structure or ground state is in some doubt; see the notes after the results.", "structure": {"cell": {"a": 9.565, "c": 9.639}, "sites": [["Na", "2a", 0, 0, 0], ["Ce", "2c", 0, 0.5, 0.25], ["Ce", "8g", 0.1265, 0.2531, 0.6292], ["Te", "8g", 0.0742, 0.3235, 0.9524], ["Te", "8g", 0.0752, 0.1789, 0.3095]], "relaxed_in": "r²SCAN+rVV10", "starting_structure": "a calculated one, made by putting other elements into a structure from the Materials Project or the Crystallography Open Database and relaxing it with the learned potential PET-OMat"}, "values": {"mean_charges_e": {"Na": 0.86, "Ce": 1.67, "Te": -1.15}, "mean_basin_volumes_Å3": {"Na": 10.0, "Ce": 22.3, "Te": 40.0}}, "ground_state": {"method": "r²SCAN+rVV10", "program": "our DFT code", "energy_above_hull_meV_per_atom": 0, "magnetic_order": "ferrimagnetic", "kind_of_order_is_decided_in_this_method": false}, "notes_on_the_results": {"notes": ["The remaining notes are on the crystal's structure and ground state.", "The magnetic order is undecided, since the lowest states are too close to rank with confidence.", "The magnetic order is in doubt, since the runs that ranked the orders may have filled the orbitals differently.", "Beside the open 4f shell of trivalent Ce, the gap in r²SCAN+rVV10 usually opens at the 4f levels, and one of this size was typically a third of HSE06's in our tests."]}, "run_times": {"this_property": ["Our DFT code, r²SCAN+rVV10 single point with Bader charges (14 atoms, 96 k-points, spin-polarised): 44 min on 16 vCPUs (Intel Xeon)."]}}